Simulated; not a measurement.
{"series": "Ions by the loss of CNMe from MCl(CNMe), in the gas", "what_changes": "the central atom, M", "about": "These values are gathered from the members' own records, and the series may have further members that aren't given here. A pair of members is compared in the methods that have both. The methods disagree on it if two put it in opposite orders, each by more than any stated margin, and it's otherwise too close to tell if one is within that margin. Signs are counted likewise. A percentage is null where the mean size is within the margin. Agreement between methods doesn't show that they're right.", "quantities": [{"quantity": "the threshold at 0 K of dissociative attachment, with the electron on what is lost, in eV", "methods_and_checks": ["A threshold is the least energy that an electron has to bring for the parts at rest, with no barrier or resonance calculated, and a negative one means that the step gives out energy. Single points in PySCF, in a triple-zeta basis with diffuse functions (quadruple zeta for CCSD(T)), on ωB97X-D3(BJ) structures, with a shared spin–orbit shift and, unless the value is vertical, zero-point energy. A member may never have been made. Each ion has the lowest form that any start reached. Other isomers weren't searched for, and may lie lower. Thresholds of attachment aren't checked against measurements."], "members": [{"member": "e⁻ + CuCl(CNMe) → CuCl + CNMe⁻ (as loosely held pieces)", "note": "CNMe⁻ has 1 stretched or broken N–C bond (3.40 Å). Without the long bond, its pieces are CN (Hirshfeld charge -0.92) and CH3 (Hirshfeld charge -0.08). So this value isn't comparable with an intact ion's.", "ωB97M-V": 2.36, "PBE0-D3(BJ)": 2.63, "r²SCAN-D4": 2.77, "B2GP-PLYP-D3(BJ)": 2.6, "CCSD(T)": 2.6}, {"member": "e⁻ + AgCl(CNMe) → AgCl + CNMe⁻ (as loosely held pieces)", "note": "CNMe⁻ has 1 stretched or broken N–C bond (3.40 Å). Without the long bond, its pieces are CN (Hirshfeld charge -0.92) and CH3 (Hirshfeld charge -0.08). So this value isn't comparable with an intact ion's.", "ωB97M-V": 1.77, "PBE0-D3(BJ)": 2.02, "r²SCAN-D4": 1.96, "B2GP-PLYP-D3(BJ)": 1.92, "CCSD(T)": 1.87}, {"member": "e⁻ + AuCl(CNMe) → AuCl + CNMe⁻ (as loosely held pieces)", "note": "CNMe⁻ has 1 stretched or broken N–C bond (3.40 Å). Without the long bond, its pieces are CN (Hirshfeld charge -0.92) and CH3 (Hirshfeld charge -0.08). So this value isn't comparable with an intact ion's.", "ωB97M-V": 2.91, "PBE0-D3(BJ)": 3.26, "r²SCAN-D4": 3.24, "B2GP-PLYP-D3(BJ)": 3.15, "CCSD(T)": 2.98}], "agreement": {"margin": 0.05, "all methods": {"on_each_member's_sign": {"agree": 3, "disagree": 0}, "on_each_pair's_order": {"agree": 3, "disagree": 0}}, "PBE0-D3(BJ) against ωB97M-V": {"on_each_member's_sign": {"agree": 3, "disagree": 0}, "on_each_pair's_order": {"agree": 3, "disagree": 0}, "mean_difference": 0.29, "mean_absolute_difference_as_percent_of_the_mean_size": 12.4, "mean_absolute_difference_in_changes_between_members_as_percent_of_their_mean_size": 8.8}, "r²SCAN-D4 against ωB97M-V": {"on_each_member's_sign": {"agree": 3, "disagree": 0}, "on_each_pair's_order": {"agree": 3, "disagree": 0}, "mean_difference": 0.31, "mean_absolute_difference_as_percent_of_the_mean_size": 13.2, "mean_absolute_difference_in_changes_between_members_as_percent_of_their_mean_size": 19.3}, "B2GP-PLYP-D3(BJ) against ωB97M-V": {"on_each_member's_sign": {"agree": 3, "disagree": 0}, "on_each_pair's_order": {"agree": 3, "disagree": 0}, "mean_difference": 0.21, "mean_absolute_difference_as_percent_of_the_mean_size": 8.9, "mean_absolute_difference_in_changes_between_members_as_percent_of_their_mean_size": 7.9}, "CCSD(T) against ωB97M-V": {"on_each_member's_sign": {"agree": 3, "disagree": 0}, "on_each_pair's_order": {"agree": 3, "disagree": 0}, "mean_difference": 0.137, "mean_absolute_difference_as_percent_of_the_mean_size": 5.8, "mean_absolute_difference_in_changes_between_members_as_percent_of_their_mean_size": 14.9}}}, {"quantity": "the threshold at 0 K of dissociative ionisation, in eV", "methods_and_checks": ["A threshold is the least energy that an electron has to bring for the parts at rest, with no barrier or resonance calculated, and a negative one means that the step gives out energy. Single points in PySCF, in a triple-zeta basis with diffuse functions (quadruple zeta for CCSD(T)), on ωB97X-D3(BJ) structures, with a shared spin–orbit shift and, unless the value is vertical, zero-point energy. A member may never have been made. Each ion has the lowest form that any start reached. Other isomers weren't searched for, and may lie lower. The check that follows covers only the members that are marked as within it. On 16 measured thresholds of dissociative ionisation (of halomethanes, three hydrides and three carbonyls), ωB97M-V is off by a mean of 0.25 eV (2.1%), which passes the limit of 3% that was set beforehand, as do its trends."], "members": [{"member": "e⁻ + CuCl(CNMe) → CuCl⁺ + CNMe + 2 e⁻", "note": "ωB97M-V is 0.40 eV from CCSD(T) for this value, so the main value is unsure.", "ωB97M-V": 12.17, "PBE0-D3(BJ)": 12.26, "r²SCAN-D4": 12.5, "B2GP-PLYP-D3(BJ)": 12.54, "CCSD(T)": 12.57}, {"member": "e⁻ + AgCl(CNMe) → AgCl⁺ + CNMe + 2 e⁻", "ωB97M-V": 11.38, "PBE0-D3(BJ)": 11.6, "r²SCAN-D4": 11.83, "B2GP-PLYP-D3(BJ)": 11.61, "CCSD(T)": 11.63}, {"member": "e⁻ + AuCl(CNMe) → AuCl⁺ + CNMe + 2 e⁻", "ωB97M-V": 12.96, "PBE0-D3(BJ)": 13.21, "r²SCAN-D4": 13.42, "B2GP-PLYP-D3(BJ)": 13.36, "CCSD(T)": 13.21}], "agreement": {"margin": 0.05, "all methods": {"on_each_member's_sign": {"agree": 3, "disagree": 0}, "on_each_pair's_order": {"agree": 3, "disagree": 0}}, "PBE0-D3(BJ) against ωB97M-V": {"on_each_member's_sign": {"agree": 3, "disagree": 0}, "on_each_pair's_order": {"agree": 3, "disagree": 0}, "mean_difference": 0.187, "mean_absolute_difference_as_percent_of_the_mean_size": 1.5, "mean_absolute_difference_in_changes_between_members_as_percent_of_their_mean_size": 10.1}, "r²SCAN-D4 against ωB97M-V": {"on_each_member's_sign": {"agree": 3, "disagree": 0}, "on_each_pair's_order": {"agree": 3, "disagree": 0}, "mean_difference": 0.413, "mean_absolute_difference_as_percent_of_the_mean_size": 3.4, "mean_absolute_difference_in_changes_between_members_as_percent_of_their_mean_size": 8.2}, "B2GP-PLYP-D3(BJ) against ωB97M-V": {"on_each_member's_sign": {"agree": 3, "disagree": 0}, "on_each_pair's_order": {"agree": 3, "disagree": 0}, "mean_difference": 0.333, "mean_absolute_difference_as_percent_of_the_mean_size": 2.7, "mean_absolute_difference_in_changes_between_members_as_percent_of_their_mean_size": 10.8}, "CCSD(T) against ωB97M-V": {"on_each_member's_sign": {"agree": 3, "disagree": 0}, "on_each_pair's_order": {"agree": 3, "disagree": 0}, "mean_difference": 0.3, "mean_absolute_difference_as_percent_of_the_mean_size": 2.5, "mean_absolute_difference_in_changes_between_members_as_percent_of_their_mean_size": 9.5}}}, {"quantity": "the threshold at 0 K of dissociative attachment, with the electron on what remains, in eV", "methods_and_checks": ["A threshold is the least energy that an electron has to bring for the parts at rest, with no barrier or resonance calculated, and a negative one means that the step gives out energy. Single points in PySCF, in a triple-zeta basis with diffuse functions (quadruple zeta for CCSD(T)), on ωB97X-D3(BJ) structures, with a shared spin–orbit shift and, unless the value is vertical, zero-point energy. A member may never have been made. Each ion has the lowest form that any start reached. Other isomers weren't searched for, and may lie lower. Thresholds of attachment aren't checked against measurements."], "members": [{"member": "e⁻ + CuCl(CNMe) → CuCl⁻ + CNMe", "ωB97M-V": 0.85, "PBE0-D3(BJ)": 0.92, "r²SCAN-D4": 1.11, "B2GP-PLYP-D3(BJ)": 1.1, "CCSD(T)": 1.11}, {"member": "e⁻ + AgCl(CNMe) → AgCl⁻ + CNMe", "ωB97M-V": 0.12, "PBE0-D3(BJ)": 0.16, "r²SCAN-D4": 0.21, "B2GP-PLYP-D3(BJ)": 0.22, "CCSD(T)": 0.16}, {"member": "e⁻ + AuCl(CNMe) → AuCl⁻ + CNMe", "ωB97M-V": 0.66, "PBE0-D3(BJ)": 0.83, "r²SCAN-D4": 0.87, "B2GP-PLYP-D3(BJ)": 0.84, "CCSD(T)": 0.67}], "agreement": {"margin": 0.05, "all methods": {"on_each_member's_sign": {"agree": 3, "disagree": 0}, "on_each_pair's_order": {"agree": 3, "disagree": 0}}, "PBE0-D3(BJ) against ωB97M-V": {"on_each_member's_sign": {"agree": 3, "disagree": 0}, "on_each_pair's_order": {"agree": 3, "disagree": 0}, "mean_difference": 0.0933, "mean_absolute_difference_as_percent_of_the_mean_size": 17.2, "mean_absolute_difference_in_changes_between_members_as_percent_of_their_mean_size": 17.8}, "r²SCAN-D4 against ωB97M-V": {"on_each_member's_sign": {"agree": 3, "disagree": 0}, "on_each_pair's_order": {"agree": 3, "disagree": 0}, "mean_difference": 0.187, "mean_absolute_difference_as_percent_of_the_mean_size": 34.4, "mean_absolute_difference_in_changes_between_members_as_percent_of_their_mean_size": 23.3}, "B2GP-PLYP-D3(BJ) against ωB97M-V": {"on_each_member's_sign": {"agree": 3, "disagree": 0}, "on_each_pair's_order": {"agree": 3, "disagree": 0}, "mean_difference": 0.177, "mean_absolute_difference_as_percent_of_the_mean_size": 32.5, "mean_absolute_difference_in_changes_between_members_as_percent_of_their_mean_size": 20.5}, "CCSD(T) against ωB97M-V": {"on_each_member's_sign": {"agree": 3, "disagree": 0}, "on_each_pair's_order": {"agree": 3, "disagree": 0}, "mean_difference": 0.103, "mean_absolute_difference_as_percent_of_the_mean_size": 19.0, "mean_absolute_difference_in_changes_between_members_as_percent_of_their_mean_size": 34.2}}}]}